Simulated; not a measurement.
{"material": "amorphous Ge₄₁Se₅₉", "nominal_atomic_percent": {"Ge": 41.0, "Se": 59.0}, "how_its_cells_were_made": "A learned potential (a NEP) cooled 6 melts of about 100 atoms (starting temperature 1200 K) at 0.7 K/ps, under 0.3 GPa, and another, PET-MAD, annealed them. VASP, in r²SCAN+rVV10 without spin, then relaxed each glass's atoms and volume at 0 K. The melts were cooled under a load, which was chosen to bring six trial glasses near their measured densities. So fast a quench leaves more disorder than a real glass has, and the composition may really crystallise or unmix.", "cell": "Number 1 of 6. One cell's values scatter about the glass's.", "atoms_in_the_cell": {"Ge": 41, "Se": 59}, "structure": {"method": "A learned potential's quench, last relaxed in r²SCAN+rVV10 by our DFT code.", "cubic_cell_side_angstrom": 14.083, "positions_angstrom": {"Ge": [[0.79, 10.36, 5.49], [4.42, 13.08, 5.77], [3.0, 11.23, 4.54], [4.56, 4.61, 3.68], [13.03, 8.9, 9.03], [12.73, 10.11, 2.48], [6.73, 11.24, 9.24], [4.22, 1.75, 9.64], [13.65, 12.77, 0.33], [12.47, 7.23, 4.68], [7.12, 11.28, 12.78], [2.79, 7.35, 12.17], [1.88, 10.07, 0.38], [8.34, 3.9, 0.37], [10.98, 13.51, 4.66], [7.91, 7.29, 2.7], [11.76, 4.33, 10.64], [9.67, 1.82, 8.21], [2.48, 0.25, 10.74], [7.2, 13.78, 9.65], [11.82, 9.71, 12.68], [9.71, 10.47, 10.5], [0.36, 5.12, 0.68], [1.76, 12.23, 8.7], [4.1, 2.52, 6.12], [5.16, 10.78, 1.49], [11.35, 5.1, 6.5], [8.55, 11.89, 2.25], [13.32, 7.88, 13.28], [5.73, 9.0, 6.1], [1.2, 0.15, 4.52], [12.57, 11.14, 5.95], [6.01, 0.13, 1.5], [13.52, 2.54, 8.7], [4.44, 5.25, 10.71], [5.85, 5.95, 0.08], [7.37, 3.25, 11.04], [1.36, 4.02, 3.96], [14.08, 1.79, 12.9], [9.67, 1.1, 2.43], [8.22, 6.96, 6.1]], "Se": [[6.1, 3.3, 4.88], [10.53, 2.73, 6.26], [10.81, 11.19, 4.3], [8.52, 6.26, 0.37], [3.52, 12.19, 10.31], [11.35, 1.83, 9.92], [5.32, 12.65, 13.63], [0.61, 7.66, 11.37], [6.74, 5.54, 11.23], [5.5, 0.76, 7.89], [3.6, 0.83, 4.18], [12.97, 5.04, 8.47], [6.22, 12.29, 3.19], [0.4, 8.39, 1.23], [12.12, 10.97, 10.57], [7.96, 9.27, 5.32], [3.89, 7.47, 10.06], [8.73, 10.14, 8.4], [8.77, 0.33, 4.52], [3.18, 5.04, 12.74], [6.19, 9.85, 11.18], [0.87, 11.31, 12.78], [0.31, 13.63, 9.95], [12.46, 0.08, 12.74], [2.25, 13.71, 6.92], [2.95, 3.57, 2.21], [11.64, 9.27, 7.08], [1.16, 10.01, 8.01], [0.72, 8.18, 4.67], [0.28, 2.33, 5.21], [12.41, 13.49, 6.57], [9.05, 13.62, 8.03], [8.82, 5.62, 4.27], [11.22, 8.25, 2.79], [2.25, 0.94, 13.0], [5.39, 6.58, 2.62], [12.21, 5.9, 13.77], [9.71, 6.46, 7.84], [4.97, 10.58, 7.7], [9.94, 3.38, 2.03], [5.94, 6.77, 6.87], [8.93, 12.44, 11.72], [3.68, 3.95, 8.87], [13.73, 2.75, 0.91], [4.15, 9.12, 4.32], [9.18, 2.81, 12.5], [8.49, 14.01, 0.7], [11.92, 0.42, 2.73], [9.81, 8.6, 11.95], [2.92, 5.2, 5.36], [6.06, 3.48, 0.64], [5.42, 2.0, 11.7], [7.82, 10.07, 0.6], [2.58, 11.66, 2.1], [13.56, 5.22, 3.12], [3.79, 8.79, 13.81], [11.53, 11.25, 0.41], [0.06, 3.43, 11.12], [7.98, 3.4, 8.79]]}}, "density": {"method": "The volume that VASP's r²SCAN+rVV10 gave after the learned potential's quench.", "known_error": "It was about 4% under the measured density in 32 chalcogenide glasses and films.", "g_per_cm3": 4.54}, "thermal_conductivity": {"method": "Calculated by the harmonic theory of Allen and Feldman, in r²SCAN+rVV10 without spin, by our plane-wave PAW DFT code. That relaxed the cell's atoms again at its volume, to 0.003 eV/Å, and found its force constants by perturbation theory, at 300 eV and Γ. They were interpolated to 4×4×4 wavevectors, with the long-ranged forces of the Born charges. A mode's diffusivity sums its couplings to the others by the heat flux, and we gave that sum's delta function a Gaussian's standard deviation of 0.41 meV, which is four spacings of the lower half of the modes. The modes have Bose–Einstein statistics, and the structure is frozen at every temperature. Anharmonicity, the long free paths of sound waves, any electrons' heat and a film's interfaces are left out.", "known_error": "It usually reads low, and it failed its check on changes. For about 35 chalcogenide glasses and films at room temperature, it gave a median of about 0.75 of the measured value, and 0.6 to 1.15 for eight in ten. Most bulk selenides read about 0.7, as did Ge₂Sb₂Te₅, the best-measured film, while one laboratory's films and two Te-rich glasses mostly read high. It followed the changes among bulk Ge–Ga–Se glasses, but among like tellurides it did worse than assuming none. Other temperatures are unchecked, and many such glasses soften or crystallise below 600 K.", "at_300_k_w_per_m_k": 0.183, "along_x_y_and_z_at_300_k_w_per_m_k": [0.17, 0.188, 0.192], "by_temperature_w_per_m_k": {"100 K": 0.162, "150 K": 0.174, "200 K": 0.179, "250 K": 0.182, "300 K": 0.183, "400 K": 0.185, "500 K": 0.185, "600 K": 0.186}}, "dielectric_response": {"method": "Perturbation theory in r²SCAN+rVV10 by our DFT code, on one shifted k-point, with the ions' part from the harmonic modes at Γ. One soft mode can dominate that part in a cell.", "known_error": "These weren't checked against measurements, and defect levels in a quenched cell's gap can inflate them. In 99 chalcogenide cells the electronic constant was a median 6% above that of a method in VASP, and the static one 9%. In this cell, the program warned that the k-points may be too few for this response.", "electronic_dielectric_constant": 8.63, "static_dielectric_constant": 17.9, "mean_born_charges_e": {"Ge": 2.33, "Se": -1.62}}, "run_times": ["r²SCAN+rVV10 relaxation, perturbation theory with a field and Allen–Feldman sums in our DFT code (100 atoms): 898 s on 16 vCPUs (AMD EPYC)."]}